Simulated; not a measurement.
{"formula": "C10H8F6N8O", "space_group": "Cc", "property": "Bader charges", "method": {"name": "r²SCAN+rVV10, with Bader's analysis of the density", "program": "our DFT code", "known_error": "In our tests on over 100 crystals, our DFT code's and VASP's mean charges of an element differed by 0.01 e in the median, and by about 0.3 e at most, in perchlorates, where our DFT code's match a calculation with all the electrons."}, "notes": ["Sites are numbered by element in the order of the structure's list, and are given only where an element's atoms differ by 0.05 e or more.", "A Bader charge is not an oxidation state: in a salt it's usually smaller, and in an alloy it also counts how the atoms share the space.", "Our own script averages the atoms' charges, and gives any maximum of the density on a bond between two like atoms of a non-metal or metalloid to those atoms.", "The remaining notes are on the crystal's structure and ground state.", "In a crystal of molecules, the gap in r²SCAN+rVV10 was typically 35 to 45% narrower than by G₀W₀ in our tests."], "caution": "The crystal's structure or ground state is in some doubt; see the notes after the results.", "values": {"mean_charges_e": {"C": 1.12, "H": 0.3, "O": -1.24, "N": -1.05, "F": -0.67}, "charges_of_unlike_sites_e": {"C1": 1.87, "C2": 1.64, "C3": 0.46, "C4": 1.93, "C5": 1.15, "C6": 0.02, "C7": 1.38, "C8": 1.14, "C9": 1.65, "C10": 0.01, "H1": 0.08, "H2": 0.51, "H3": 0.53, "H4": 0.07, "H5": 0.54, "H6": 0.11, "H7": 0.5, "H8": 0.07, "N1": -1.25, "N2": -0.91, "N3": -0.88, "N4": -0.71, "N5": -0.7, "N6": -1.23, "N7": -1.38, "N8": -1.34}, "mean_basin_volumes_Å3": {"C": 6.4, "H": 4.4, "O": 17.3, "N": 14.1, "F": 15.1}}, "structure": {"cell": {"a": 4.948, "b": 21.439, "c": 12.326, "beta": 91.82}, "sites": [["C", "4a", 0, 0.0262, 0], ["C", "4a", 0.0885, 0.2909, 0.3117], ["C", "4a", 0.1395, 0.3959, 0.2645], ["C", "4a", 0.1086, 0.1272, 0.3396], ["C", "4a", 0.1423, 0.1947, 0.3112], ["C", "4a", 0.3484, 0.3808, 0.1988], ["C", "4a", 0.4464, 0.319, 0.1867], ["C", "4a", 0.4398, 0.4069, 0.5198], ["C", "4a", 0.4702, 0.309, 0.5208], ["C", "4a", 0.5358, 0.0394, 0.7742], ["H", "4a", 0.1604, 0.4934, 0.231], ["H", "4a", 0.1929, 0.2598, 0.9534], ["H", "4a", 0.1378, 0.3013, 0.6278], ["H", "4a", 0.3303, 0.0369, 0.7399], ["H", "4a", 0.3593, 0.1396, 0.8769], ["H", "4a", 0.4441, 0.4168, 0.1526], ["H", "4a", 0.4227, 0.2156, 0.5338], ["H", "4a", 0.5267, 0.0253, 0.8589], ["O", "4a", 0.135, 0.1998, 0.6333], ["N", "4a", 0.0865, 0.1405, 0.9776], ["N", "4a", 0.2966, 0.276, 0.2471], ["N", "4a", 0.2657, 0.3277, 0.5837], ["N", "4a", 0.2447, 0.3909, 0.5835], ["N", "4a", 0.3324, 0.2133, 0.2461], ["N", "4a", 0.4863, 0.2603, 0.8543], ["N", "4a", 0.5139, 0.1491, 0.8232], ["N", "4a", 0.5428, 0.2496, 0.5056], ["F", "4a", 0.207, 0.0902, 0.2633], ["F", "4a", 0.2414, 0.1138, 0.4341], ["F", "4a", 0.2191, 0.0064, 0.0579], ["F", "4a", 0.3476, 0.3866, 0.8522], ["F", "4a", 0.2924, 0.4896, 0.0261], ["F", "4a", 0.5509, 0.4844, 0.3949]], "relaxed_in": "r²SCAN+rVV10", "starting_structure": "a measured one from the Crystallography Open Database"}, "ground_state": {"method": "r²SCAN+rVV10", "program": "our DFT code", "energy_above_hull_meV_per_atom": 219, "magnetic_order": "none"}, "notes_on_the_results": {"notes": ["The basins leave out 2% of the cell, where the density is under 0.001 electrons per bohr³.", "The remaining notes are on the crystal's structure and ground state.", "The crystal's relaxation moved far from the starting structure.", "Its volume ends 6% smaller than in the measured structure from which it began. The calculation leaves out thermal and zero-point expansion."]}, "run_times": {"this_property": ["Our DFT code, r²SCAN+rVV10 single point with Bader charges (66 atoms, 81 k-points): 72 s on 16 vCPUs (Intel Xeon)."]}}